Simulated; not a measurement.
{"material": "amorphous Hf₆₄Al₂₉Zr₇ oxide", "family": "amorphous high-κ oxides", "design": {"base": "Hf", "second": "Al", "second_percent": 29, "third": "Zr", "third_percent": 7, "fourth": null, "fourth_percent": 0, "nitrogen": 0}, "nominal_atomic_percent": {"Al": 10.16, "Hf": 22.42, "O": 64.97, "Zr": 2.45}, "method": "One cell of this glass, which learned potentials quenched from the melt and DFT then relaxed. One cell's values scatter about the glass's. Springs kept the hot anions from pairing. So fast a quench leaves more disorder than a real glass has, and the composition may really crystallise or unmix. VASP then calculated the cells in r²SCAN+rVV10 at one k-point, without spin. A cell counts as relaxed if no force is over 0.15 eV/Å. A learned potential proposes how the ions follow a strain or a field, and directions in which it slides are pinned. That can leave one cell's modulus a fifth too high. The moduli are Voigt's averages, an upper bound. Neighbours are counted within 1.32 times the cation's usual distance to its three nearest anions, and their means are over the cations. The mean bond length averages each kind of bond's median. The formation energy is from the elements' crystals and molecules, whose runs had their own cutoff and k-meshes, with no correction. The electrons' responses are plain r²SCAN's. The spectrum is of independent electrons on a finer mesh, with the empty bands raised by HSE06's shift. Tauc's line is fitted where α is 30,000 to 200,000 per cm, and no gap is given where it ends well below the cells' lowest transitions. The index is at 633 nm, from ε∞ in a finite field, with that spectrum's dispersion.", "check_against_measurements": {"summary": "Against measurements on dense films and bulk glasses of oxides and oxynitrides, this method's mean error, and its root-mean-square error in a change, were: density 1% low and 5% (45 cases); Young's modulus 18% low and 21% (29 cases); index 1% high and 3% (34 cases); dielectric constant κ 3% low and 37% (76 cases); Tauc gap 13% low and 23% (31 cases, and 1 with no value). Over amorphous materials of all sorts, they were 1% high and 2% for 50 bond lengths, and 1% high and 13% for 53 coordination numbers. No formation energy or thermal conductivity was compared.", "properties": {"density": {"bar": "met", "least_change_taken_as_resolved": "12%"}, "Young's modulus": {"bar": "missed, with an error in a change of 21% (23% among films), against a bar of 11% and 64% for predicting no change", "least_change_taken_as_resolved": "26%"}, "refractive index": {"bar": "missed, with an error in a change of 4.1% among films, against a bar of 3.5% and 19% for predicting no change", "least_change_taken_as_resolved": "7%"}, "dielectric constant κ": {"bar": "missed, with an error in a change of 37% (45% among films), against a bar of 15% and 90% for predicting no change", "least_change_taken_as_resolved": "57%"}, "Tauc gap": {"bar": "missed, with an error in a change of 23%, against a bar of 9% and 39% for predicting no change", "least_change_taken_as_resolved": "26%"}, "mean bond length": {"bar": "missed, with an error in a change of 2.7% among films, against a bar of 2% and 22% for predicting no change", "least_change_taken_as_resolved": "4%"}, "mean coordination number": {"bar": "missed, with an error in a change of 13% (15% among films), against a bar of 10% and 69% for predicting no change", "least_change_taken_as_resolved": "17%"}}}, "atoms_in_the_cell": {"Al": 10, "Hf": 22, "O": 65, "Zr": 3}, "density_g_per_cm3": 7.822, "youngs_modulus_gpa": 161.544, "mean_coordination": 5.971, "mean_bond_length_angstrom": 2.047, "formation_energy_ev_per_atom": -3.604, "static_dielectric_constant": 17.699, "refractive_index": 2.02, "tauc_gap_ev": 5.503, "bulk_modulus_gpa": 127.344, "shear_modulus_gpa": 62.684, "electronic_dielectric_constant": 3.971, "hse06_gap_between_levels_at_gamma_ev": 5.413, "failures": [], "structure_from_the_learned_potential": {"cubic_cell_side_angstrom": 10.532, "positions_angstrom": {"Al": [[10.389, 3.005, 3.601], [4.18, 6.699, 0.011], [8.706, 1.579, 7.936], [5.718, 3.643, 1.162], [7.066, 3.95, 8.805], [0.868, 0.087, 2.595], [1.858, 4.727, 9.147], [8.162, 3.382, 5.792], [2.399, 7.246, 2.302], [0.506, 2.786, 6.845]], "Hf": [[7.609, 2.072, 2.983], [2.302, 3.983, 1.476], [7.532, 6.658, 5.406], [1.671, 5.429, 4.642], [4.792, 4.964, 7.065], [9.724, 5.704, 7.872], [0.402, 8.344, 5.169], [8.596, 8.976, 7.602], [2.591, 7.378, 7.68], [2.324, 1.744, 4.661], [3.862, 9.074, 4.71], [4.862, 3.717, 4.245], [5.811, 6.65, 2.595], [4.34, 1.981, 9.351], [1.132, 10.433, 7.661], [4.007, 1.154, 2.01], [9.313, 4.111, 0.846], [1.2, 1.74, 10.111], [5.945, 1.345, 6.351], [0.211, 8.093, 10.087], [8.908, 0.266, 0.501], [6.786, 9.597, 3.545]], "O": [[4.049, 3.07, 0.853], [2.431, 0.61, 9.119], [6.91, 8.024, 6.826], [5.88, 6.196, 0.414], [5.632, 2.302, 2.598], [0.054, 1.64, 8.35], [8.54, 5.038, 6.293], [4.165, 7.764, 6.543], [2.605, 3.061, 9.237], [7.649, 6.141, 3.435], [8.301, 8.387, 4.336], [3.057, 3.045, 3.286], [2.128, 9.364, 6.102], [5.262, 9.969, 5.893], [0.468, 1.391, 3.721], [7.233, 0.716, 4.537], [0.649, 4.296, 7.707], [7.692, 0.226, 7.26], [4.003, 7.464, 1.625], [3.424, 4.69, 5.37], [9.031, 7.299, 9.027], [4.566, 0.59, 0.292], [0.855, 6.352, 9.062], [6.954, 8.879, 9.275], [5.113, 0.513, 8.119], [2.03, 1.797, 1.415], [10.5, 6.589, 4.004], [8.777, 3.31, 4.076], [5.526, 7.888, 4.145], [1.365, 6.689, 6.205], [1.049, 7.654, 1.3], [5.971, 3.197, 9.94], [2.541, 0.07, 3.427], [0.905, 3.555, 5.035], [9.415, 7.345, 6.504], [9.013, 6.111, 1.055], [9.852, 9.792, 9.074], [4.877, 10.106, 3.135], [1.772, 1.569, 6.544], [9.101, 8.659, 0.764], [0.305, 4.145, 2.372], [2.892, 5.448, 0.101], [0.032, 9.212, 3.333], [7.035, 8.106, 1.863], [0.387, 0.054, 0.833], [2.433, 5.55, 2.791], [9.438, 2.3, 6.368], [8.405, 1.558, 9.7], [3.137, 5.487, 8.06], [4.3, 1.782, 5.076], [8.696, 4.535, 9.335], [7.457, 3.742, 1.542], [9.327, 2.057, 1.694], [1.596, 8.749, 8.736], [5.844, 5.434, 5.351], [5.156, 4.765, 2.542], [0.701, 3.819, 10.475], [4.832, 3.021, 7.407], [7.555, 0.205, 2.011], [2.395, 7.788, 4.0], [4.182, 7.799, 9.145], [10.141, 9.76, 6.434], [6.311, 5.432, 8.227], [7.395, 2.799, 7.489], [6.561, 2.995, 5.074]], "Zr": [[9.256, 7.478, 2.644], [5.4, 9.006, 7.846], [7.51, 7.382, 10.474]]}}, "structure_relaxed_by_dft": {"cubic_cell_side_angstrom": 10.537, "positions_angstrom": {"Al": [[10.448, 3.074, 3.59], [4.173, 6.64, 0.06], [8.826, 1.65, 8.02], [5.718, 3.542, 1.19], [7.027, 3.978, 8.773], [0.921, 0.203, 2.491], [1.844, 4.715, 9.193], [8.184, 3.399, 5.819], [2.364, 7.198, 2.31], [0.56, 3.114, 6.586]], "Hf": [[7.634, 2.019, 3.056], [2.279, 3.912, 1.526], [7.459, 6.652, 5.454], [1.767, 5.675, 4.747], [4.721, 4.886, 7.064], [9.693, 5.779, 7.911], [0.037, 8.403, 5.073], [8.541, 9.005, 7.693], [2.468, 7.36, 7.89], [2.429, 1.504, 4.704], [3.886, 9.117, 4.644], [4.852, 3.63, 4.241], [5.799, 6.586, 2.64], [4.359, 1.948, 9.328], [1.365, 0.083, 7.435], [4.023, 1.082, 1.97], [9.264, 3.876, 0.712], [1.231, 1.735, 10.002], [6.042, 1.287, 6.341], [0.174, 8.27, 10.159], [8.922, 0.277, 0.542], [6.851, 9.536, 3.573]], "O": [[4.034, 2.975, 0.847], [2.557, 0.632, 9.003], [6.848, 8.052, 6.841], [5.87, 6.164, 0.442], [5.639, 2.236, 2.618], [0.098, 1.367, 8.355], [8.489, 5.056, 6.346], [3.875, 8.015, 6.603], [2.641, 3.059, 9.207], [7.642, 6.086, 3.483], [8.455, 8.337, 4.359], [3.074, 2.896, 3.279], [2.357, 10.116, 5.698], [5.372, 9.93, 5.85], [0.604, 1.474, 3.757], [7.339, 0.642, 4.589], [0.643, 4.403, 7.732], [7.788, 0.302, 7.344], [3.989, 7.396, 1.675], [3.415, 4.661, 5.361], [9.071, 7.347, 9.088], [4.603, 0.525, 0.242], [0.886, 6.432, 9.128], [6.837, 8.771, 9.273], [5.171, 0.489, 8.088], [1.948, 1.702, 1.373], [10.52, 6.589, 3.989], [8.83, 3.256, 4.127], [5.622, 7.835, 4.217], [1.295, 7.013, 6.241], [0.993, 7.593, 1.319], [5.995, 3.184, 9.952], [2.615, 10.515, 3.176], [0.801, 3.875, 4.966], [9.274, 7.355, 6.539], [8.921, 5.945, 1.023], [9.425, 9.831, 9.306], [4.977, 10.082, 3.13], [1.827, 1.938, 6.539], [9.068, 8.588, 0.877], [0.239, 4.065, 2.206], [2.89, 5.379, 0.131], [0.071, 9.352, 3.315], [7.03, 8.026, 1.916], [0.407, 10.44, 0.724], [2.355, 5.491, 2.822], [9.521, 2.425, 6.482], [8.748, 1.932, 9.877], [3.078, 5.454, 8.041], [4.396, 1.725, 5.076], [8.642, 4.608, 9.274], [7.464, 3.605, 1.578], [9.386, 1.915, 1.827], [1.395, 8.907, 8.623], [5.804, 5.373, 5.361], [5.135, 4.694, 2.531], [0.706, 3.751, 10.384], [4.857, 2.972, 7.409], [7.531, 0.162, 2.023], [2.495, 7.71, 4.023], [4.067, 7.758, 9.216], [10.237, 9.725, 6.579], [6.222, 5.44, 8.213], [7.412, 2.784, 7.513], [6.615, 2.955, 5.051]], "Zr": [[9.24, 7.259, 2.556], [5.311, 8.995, 7.835], [7.491, 7.352, 10.501]]}}, "run_times": ["melt and quench on the learned potential PET-MAD-S 1.6 (with VASP's single points, to correct its pressure), 6 runs (97 to 100 atoms): 6,585 to 10,537 s each on 4 vCPUs (AMD EPYC).", "r²SCAN+rVV10 relaxation in VASP, 6 runs (97 to 100 atoms): 393 to 998 s each on 16 vCPUs (AMD EPYC, Intel Xeon).", "r²SCAN response to a field in VASP, 4 runs (97 to 100 atoms): 861 to 1,939 s each on 16 vCPUs (AMD EPYC, Intel Xeon).", "r²SCAN+rVV10 force constants in VASP, 4 runs (97 to 100 atoms): 506 to 724 s each on 16 vCPUs (AMD EPYC, Intel Xeon).", "r²SCAN+rVV10 elastic constants in VASP, 5 runs (97 to 100 atoms): 1,069 to 1,395 s each on 16 vCPUs (AMD EPYC, Intel Xeon).", "HSE06 levels in VASP, 4 runs (97 to 100 atoms): 140 to 329 s each on 16 vCPUs (AMD EPYC, Intel Xeon).", "r²SCAN optical spectrum in VASP, 4 runs (97 to 100 atoms): 426 to 978 s each on 16 vCPUs (AMD EPYC, Intel Xeon).", "r²SCAN+rVV10 elastic constants in VASP, with no result: 1,427 s on 16 vCPUs (AMD EPYC)."]}